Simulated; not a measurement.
{"formula": "CuIr2S4", "space_group": "Fd-3m", "property": "vacancy", "of": {"defect": "S vacancy", "charge": 0}, "method": {"name": "r²SCAN supercell, relaxed in a fixed cell", "program": "dft", "known_error": "In 25 pure metals the vacancy's energy was 0.3 eV from the measured one on average and up to 1.1 eV off; no alloy or metallic compound was checked, and of magnetic compounds only two oxides, whose O vacancies were 0.3 and 0.9 eV too high."}, "notes": ["It is in a supercell of 56 atoms that repeats every 9.9 Å.", "In the compound the chemical potential of S is at most its element's, and wherever it is lower, the vacancy costs less by as much.", "The values leave out spin–orbit coupling."], "values": {"formation_energy_with_its_atom_put_in_its_element_eV": 2.54, "the_same_with_no_atom_moved_eV": 3.09, "element_as": "orthorhombic S₈ (space group Fddd)", "change_of_net_moment_muB": 0.0}, "structure": {"origin_choice": 2, "cell": {"a": 9.856}, "sites": [["Cu", "8a", 0.125, 0.125, 0.125], ["Ir", "16d", 0.5, 0.5, 0.5], ["S", "32e", 0.2599, 0.2599, 0.2599]], "relaxed_in": "r²SCAN", "starting_structure": "a measured one from the Crystallography Open Database"}, "ground_state": {"method": "r²SCAN", "program": "dft", "energy_above_hull_meV_per_atom": 0, "magnetic_order": "none"}, "notes_on_the_results": {"notes": ["Relaxing moves the nearest atoms: 1 Cu by 0.54 Å outwards; 3 Ir by 0.01 Å outwards.", "A learned potential (PET-OMat) gave DFT its first guess. It also pushed the atoms around this vacancy to look for other minima, and the lowest that it reached in that way led DFT to the same energy as another starting structure. From the undistorted crystal, DFT reached the same energy."]}, "run_times": {"this_property": ["The learned potential PET-OMat, relaxations of a supercell with a vacancy (55 atoms, 1 defect position): 34 s on 16 vCPUs (AMD EPYC).", "r²SCAN relaxation in a fixed cell, 4 runs (3×3×3 k-mesh): from 31 s (56 atoms, 4 steps) to 59 s (55 atoms, 8 steps) on 16 vCPUs (AMD EPYC), summing to 2.8 min.", "r²SCAN single point, 8 runs (55 atoms): from 25 s (3×3×3 k-mesh) to 1.7 min (256 k-points) on 16 vCPUs (AMD EPYC), summing to 6.4 min.", "r²SCAN single point, 2 runs (14 atoms): 7 s (108 k-points) and 18 s (1,024 k-points) on 4 vCPUs (AMD EPYC).", "Together these used 2.6 vCPU-hours.", "Its runs, timed or not, include those on the perfect crystal, but not any shared ones behind its element's energy."]}}